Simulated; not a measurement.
{"formula": "FrPuO4", "space_group": "P4/mmm", "property": "relaxed structure and formation energy", "method": {"name": "r²SCAN+U (U = 1 eV on Pu)", "program": "dft", "known_error": "On 18 oxides and halides of Np and Pu in our tests, each left out of the fit of its elements' energies, it missed measured formation enthalpies by 0.04 eV per atom on average, but, partly against estimated enthalpies, it put some halides 0.05 to 0.27 too low."}, "notes": ["DFT took every step of the relaxation. No distortion of lower symmetry was looked for, except any that an order of spins or orbitals brings, so the crystal may be unstable against one.", "The values with spin–orbit coupling rest on a further run, with no atom moved and the spins started along c. All the others leave it out.", "The hull is built from a list of measured and predicted phases of these elements, in the same method. Most of those were relaxed by a learned potential and then loosely by DFT, which in a few left the potential's cell as it was.", "The energies of the metals with a U, and of O₂, F₂ and Cl₂, each have a shift that is fitted to measured formation enthalpies.", "The density takes Pu's mass number as 244.", "A label such as O1 counts that element's sites, in the structure's order.", "The formation energy is relative to bcc Fr (a calculated form, as the solid has never been made), Pu's fitted energy and O₂'s fitted energy.", "Our list of phases has no other structure of this formula, so none was compared.", "Nearly all the compounds of Fr from which the hull is built are copies of like elements' compounds, so a missing competing phase is likelier than usual.", "The moments on plutonium are the spins alone, without the orbital moment, which opposes the spin and is usually as large or larger. The real moments on plutonium, and their order, may be quite different, or they may vanish.", "Francium and plutonium have no stable isotopes, so this crystal is radioactive.", "Its gap is called direct or indirect in the zone of the magnetic cell, which is twice as large as the crystal's primitive cell and folds its bands.", "The formation energy isn't corrected for spin–orbit coupling.", "In our tests on NpO₂ and PuO₂, the gap in r²SCAN+U was 0.9 to 1.4 eV too narrow (against the measured gaps in McCleskey et al., J. Appl. Phys. 113, 013515, 2013).", "With spin–orbit coupling a gap in r²SCAN+U is usually too narrow, so it needn't be nearer the real one than the gap without.", "r²SCAN+U can choose the wrong magnetic order, or give one to a crystal that really has none."], "caution": "Some of these results are doubtful; see the notes after them.", "structure": {"cell": {"a": 4.202, "c": 6.445}, "sites": [["Fr", "1a", 0, 0, 0], ["Pu", "1d", 0.5, 0.5, 0.5], ["O", "2e", 0, 0.5, 0.5], ["O", "2h", 0.5, 0.5, 0.2201]], "relaxed_in": "r²SCAN+U (U = 1 eV on Pu)", "before_relaxation": {"source": "a guess, made by putting other elements into another crystal's structure, with its cell estimated from like compounds, by learned potentials and a fit to DFT's volumes", "space_group": "P4/mmm", "cell": {"a": 4.234, "c": 6.619}, "sites": [["Fr", "1a", 0, 0, 0], ["Pu", "1d", 0.5, 0.5, 0.5], ["O", "2e", 0, 0.5, 0.5], ["O", "2h", 0.5, 0.5, 0.2191]]}}, "values": {"formation_energy_eV_per_atom": -2.298, "energy_above_hull_meV_per_atom": 26, "band_gap_eV": 1.21, "gap_is_direct": true, "least_direct_gap_eV": 1.21, "density_g_per_cm3": 7.75, "volume_Å3_per_atom": 18.97, "magnetic_order": "antiferromagnetic", "kind_of_order_is_decided_in_this_method": true, "net_moment_μB_per_formula_unit": 0.0, "band_gap_with_spin_orbit_eV": 0.49, "dimensions_of_bonding": 3, "is_polar": false, "nearest_neighbours_Å": {"Pu–O": 1.8, "Fr–O": 3.29}, "neighbours": {"Fr": "16 O (8 at 3.29 and 8 at 3.85 Å)", "Pu": "6 O (2 at 1.80 and 4 at 2.10 Å, the nearest two 180° apart) [PuO₆ octahedron, uneven bonds]", "O1": "2 Pu at 2.10 Å (180° apart) and 4 Fr at 3.85 Å", "O2": "1 Pu at 1.80 Å and 4 Fr at 3.29 Å"}, "lowest_mixture_of_other_formulas": [{"formula": "Fr2Pu2O7", "space_group": "C2/m", "share_of_atoms": 0.733, "formation_energy_eV_per_atom": -2.525, "structure_is_by_analogy": true}, {"formula": "Fr(O2)2", "space_group": "Cmce", "share_of_atoms": 0.167, "formation_energy_eV_per_atom": -0.67, "structure_is_by_analogy": true}, {"formula": "PuO2", "space_group": "Fm-3m", "share_of_atoms": 0.1, "formation_energy_eV_per_atom": -3.613, "structure_is_from": "the Materials Project"}], "energy_above_that_mixture_meV_per_atom": 26}, "notes_on_the_results": {"notes": ["Through its 6 O, Pu shares corners with 4 Pu (Pu–O–Pu 180°). That count leaves out Fr.", "The relaxed crystal is itself among the listed phases, one built by analogy with a form of CsPuO₄.", "Occupations of the f shells' natural orbitals, out of 1 for each spin, with U = 1 eV on Pu: Pu, majority 0.99, 0.65, 0.40 × 2, 0.26 × 2, 0.20 and minority 0.58, 0.28 × 2, 0.21 × 2, 0.19, 0.00. These 5f orbitals are found without spin–orbit coupling, which would mix them, so the real states are combinations of them.", "The electrons with a U may settle in several states, and this is the lowest that a search found in this cell."]}, "run_times": {"relaxation_and_ground_state": ["r²SCAN+U single point, 18 runs: from 14 s (6 atoms, 150 k-points, light settings) to 66 s (12 atoms, 200 k-points, spin-polarised) on 4 vCPUs (Intel Xeon), summing to 12 min.", "r²SCAN+U search for the lowest filling of the orbitals, 2 runs (spin-polarised, light settings): 17 s (6 atoms, 32 k-points) and 22 s (12 atoms, 16 k-points) on 4 vCPUs (Intel Xeon).", "r²SCAN+U relaxation (6 atoms, 150 k-points, spin-polarised, 6 steps): 1.7 min on 4 vCPUs (Intel Xeon).", "r²SCAN+U relaxation (12 atoms, 200 k-points, spin-polarised, 5 steps): 58 s on 16 vCPUs (Intel Xeon).", "r²SCAN+U single point with band energies (12 atoms, 200 k-points, bands at 49 k-points, spin-polarised): 27 s on 16 vCPUs (Intel Xeon).", "r²SCAN+U single point with band energies, 2 runs (12 atoms, spin-polarised): 28 s (32 k-points, bands at 8 k-points) and 47 s (200 k-points, bands at 3 k-points) on 4 vCPUs (Intel Xeon).", "r²SCAN+U+SOC single point with band energies (12 atoms, 32 k-points, bands at 8 k-points): 4.4 min on 4 vCPUs (Intel Xeon).", "r²SCAN+U+SOC single point with band energies (12 atoms, 32 k-points, with a search for the band edges over many further k-points): 2.0 min on 16 vCPUs (Intel Xeon).", "Together these used 2.2 vCPU-hours."]}}